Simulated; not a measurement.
{"formula": "FePdIrO6", "space_group": "P-31c", "property": "Bader charges", "method": {"name": "r²SCAN+U (U = 2.5 eV on Fe), with Bader's analysis of the density", "program": "our DFT code", "known_error": "In our tests on over 100 crystals, our DFT code's and VASP's mean charges of an element differed by 0.01 e in the median, and by about 0.3 e at most, in perchlorates, where our DFT code's match a calculation with all the electrons."}, "notes": ["A Bader charge is not an oxidation state: in a salt it's usually smaller, and in an alloy it also counts how the atoms share the space.", "Our own script averages the atoms' charges, and gives any maximum of the density on a bond between two like atoms of a non-metal or metalloid to those atoms.", "Electrons between the atoms, as in an electride, count as an atom's unless the density has a maximum there.", "The values leave out spin–orbit coupling.", "The remaining notes are on the crystal's structure and ground state.", "The magnetic orders were compared without spin–orbit coupling, which is strong on Ir, and can change which is lowest.", "r²SCAN+U can choose the wrong magnetic order, or give one to a crystal that really has none."], "caution": "The crystal's structure or ground state is in some doubt; see the notes after the results.", "structure": {"cell": {"a": 5.028, "c": 8.585}, "sites": [["Fe", "2c", "1/3", "2/3", 0.25], ["Pd", "2b", 0, 0, 0], ["Ir", "2d", "2/3", "1/3", 0.25], ["O", "12i", 0.0034, 0.3489, 0.6268]], "relaxed_in": "r²SCAN+U (U = 2.5 eV on Fe)", "starting_structure": "a calculated one from the Alexandria database"}, "values": {"mean_charges_e": {"Fe": 1.95, "Pd": 1.48, "Ir": 2.1, "O": -0.92}, "mean_basin_volumes_Å3": {"Fe": 7.0, "Pd": 11.8, "Ir": 10.9, "O": 10.7}}, "ground_state": {"method": "r²SCAN+U", "program": "our DFT code", "energy_above_hull_meV_per_atom": 84, "magnetic_order": "ferrimagnetic"}, "notes_on_the_results": {"notes": ["The remaining notes are on the crystal's structure and ground state.", "The crystal comes out as a metal with its U, which suits insulators: a U favours moments, and an order of charges or orbitals that would open a gap can be missed."]}, "run_times": {"this_property": ["Our DFT code, r²SCAN+U single point with Bader charges (18 atoms, 600 k-points, spin-polarised): 38 s on 16 vCPUs (AMD EPYC)."]}}